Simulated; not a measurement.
{"formula": "CdGa4Sb4Se", "space_group": "R3m", "property": "surface energy and band edges", "of": {"face": "(1 1 -2 0)", "termination": "CdGa4Sb4Se, with CdGa4Sb4Se at 2.16 Å beneath it as cut"}, "method": {"name": "r²SCAN+rVV10 on a slab, with HSE06 for the band edges that are marked so", "program": "dft", "known_error": "In our tests on ten faces, ionisation energies were on average 0.4 eV off in HSE06 and 0.8 in r²SCAN, and up to 1.1 and 1.7 too low (MgO), and seven faces' affinities 0.3 and 0.4 eV off on average, and up to 0.9 and 1.2; the surface energy is untested."}, "notes": ["The cut breaks 6.1 Ga–Sb (2.63 to 2.64 Å) and 1.5 Cd–Se (2.69 Å) bonds per nm², for the two new faces together.", "The slab is bare and stoichiometric. A learned potential (PET-OMat) chose its cut and starting positions, from which r²SCAN+rVV10 relaxed it, with its middle held. A reconstruction may have been missed.", "The remaining notes are on the crystal's structure and ground state.", "The ground state's two gaps alone don't show whether spin–orbit coupling has inverted the bands.", "With spin–orbit coupling a gap in r²SCAN+rVV10 is usually too narrow, unless the bands are inverted, so it needn't be nearer the real one than the gap without."], "caution": "Some of these results are doubtful; see the notes after them.", "structure": {"cell": {"a": 4.312, "c": 53.007}, "sites": [["Cd", "3a", 0, 0, 0], ["Ga", "3a", 0, 0, 0.1981], ["Ga", "3a", 0, 0, 0.3986], ["Ga", "3a", 0, 0, 0.5979], ["Ga", "3a", 0, 0, 0.7982], ["Sb", "3a", 0, 0, 0.1481], ["Sb", "3a", 0, 0, 0.5479], ["Sb", "3a", 0, 0, 0.7481], ["Sb", "3a", 0, 0, 0.9478], ["Se", "3a", 0, 0, 0.3526]], "relaxed_in": "r²SCAN+rVV10", "starting_structure": "a calculated one, made by putting other elements into a structure from the Materials Project or the Crystallography Open Database and relaxing it with the learned potential PET-OMat", "slab": {"atoms": 80, "thickness_A": 17.2, "surface_cell": {"a": 7.47, "b": 17.84, "gamma": 82.0}}}, "values": {"surface_energy_J_per_m2": 0.64, "ionisation_energy_eV": 4.72, "electron_affinity_eV": 4.26, "ionisation_energy_hse06_eV": 4.84, "electron_affinity_hse06_eV": 4.04, "gap_at_face_eV": 0.46, "tensile_surface_stress_averaged_over_directions_N_per_m": 0.4, "outer_atoms_move_out_from_slab_middle_A": {"Cd": -0.52, "Sb": 0.29, "Ga": -0.5, "Se": 0.12}}, "ground_state": {"method": "r²SCAN+rVV10", "program": "dft", "energy_above_hull_meV_per_atom": 7, "magnetic_order": "none"}, "notes_on_the_results": {"notes": ["The values leave out spin–orbit coupling, which takes the crystal's gap from 0.46 to 0.25 eV, and can move both band edges. If it inverts the bands, the real face may have states that cross the gap.", "The remaining notes are on the crystal's structure and ground state.", "In r²SCAN+rVV10, a gap as narrow as this crystal's is often half the real one, or less."]}, "run_times": {"this_property": ["The learned potential PET-OMat, first guess at the structure, which DFT may not use (10 atoms): 9 s on 4 vCPUs (AMD EPYC).", "The learned potential PET-OMat, screening and relaxations of candidate slabs, 5 runs (at most 128 atoms): from 18 s (1 face) to 7.5 min (14 faces) on 16 vCPUs, summing to 12 min.", "r²SCAN+rVV10 relaxation in a fixed cell, 4 runs (6 k-points, cell with vacuum): from 47 s (50 atoms, 4 steps) to 2.5 min (80 atoms, 4 steps) on 16 vCPUs (AMD EPYC), summing to 6.5 min.", "r²SCAN+rVV10 single point, 9 runs: from 13 s (10 atoms, 98 k-points) to 3.0 min (10 atoms, 676 k-points) on 4 vCPUs, summing to 11 min.", "r²SCAN+rVV10 single point, 25 runs: from 19 s (20 atoms, 49 k-points, cell with vacuum) to 14 min (100 atoms, 28 k-points, cell with vacuum) on 16 vCPUs, summing to 1.7 h.", "r²SCAN+rVV10 single point (160 atoms, 14 k-points, cell with vacuum): 11 min on 32 vCPUs (AMD EPYC).", "r²SCAN+rVV10 single point with band energies, 2 runs (80 atoms, cell with vacuum): 4.6 min (7 k-points, bands at 15 k-points) and 6.6 min (8 k-points, bands at 17 k-points) on 16 vCPUs (AMD EPYC).", "r²SCAN+rVV10 single point with band energies, 2 runs (10 atoms, bands at 1 k-point): 10 s (64 k-points) and 17 s (100 k-points) on 4 vCPUs.", "HSE06 single point with band energies (10 atoms, 64 k-points, bands at 3 k-points): 59 s on 16 vCPUs (AMD EPYC).", "HSE06 single point (50 atoms, 3 k-points, cell with vacuum): 37 min on 16 vCPUs (AMD EPYC).", "HSE06 single point (50 atoms, 4 k-points, cell with vacuum): 50 min on 32 vCPUs (AMD EPYC).", "Together these used 79 vCPU-hours.", "These runs were for 10 cuts of its faces together."]}}